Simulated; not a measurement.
{"formula": "Y2AlVO6", "space_group": "P2_1/c", "property": "electric field gradients and quadrupole couplings", "method": {"name": "r²SCAN+U (U = 1 eV on V)", "program": "dft", "known_error": "In our tests on 74 crystals, none a known magnet or with a U, 83 quadrupole couplings lay typically 10% from the measured ones, but small ones can be far off, and in four salts with nearly degenerate d orbitals Fe's Mössbauer splittings were mostly 1.6 to 3 times too large."}, "notes": ["The gradients are for atoms at rest. Vzz is the tensor's principal value of largest size. A coupling is the size of eQVzz/h, for the isotope's tabulated quadrupole moment Q (Stone, IAEA, INDC(NDS)-0833, 2021). A site's number counts its element's sites in the structure's order.", "The gradients are those of the magnetic state, whose order, uneven filling of the orbitals or slight distortion can give a site a gradient or an asymmetry that the structure's symmetry forbids. Where it makes a site's atoms differ, the largest is given. An NQR line leaves out the hyperfine field of that order, which would split it.", "The remaining notes are on the crystal's structure and ground state.", "In our tests on oxides, the gap in r²SCAN with a U missed measured ones by 0.5 eV on average, and was about as often too wide as too narrow.", "r²SCAN+U can choose the wrong magnetic order, or give one to a crystal that really has none."], "caution": "Some of these results are doubtful; see the notes after them.", "structure": {"cell": {"a": 5.244, "b": 5.482, "c": 9.107, "beta": 124.97}, "sites": [["Y", "4e", 0.2314, 0.0631, 0.749], ["Al", "2a", 0, 0, 0], ["V", "2d", 0.5, 0, 0.5], ["O", "4e", 0.1319, 0.211, 0.4459], ["O", "4e", 0.2475, 0.6963, 0.4502], ["O", "4e", 0.3438, 0.0309, 0.2441]], "relaxed_in": "r²SCAN+U (U = 1 eV on V)", "starting_structure": "a calculated one from the Alexandria database"}, "values": {"sites": {"Y": {"Vzz_1e21_V_per_m2": -6.81, "asymmetry": 0.1}, "Al": {"Vzz_1e21_V_per_m2": 0.56, "asymmetry": 0.7, "Vzz_axis": "towards a neighbouring O", "isotope": "27Al", "quadrupole_coupling_size_MHz": 1.97, "highest_NQR_line_MHz": 0.547}, "V": {"Vzz_1e21_V_per_m2": -8.69, "asymmetry": 0.35, "isotope": "51V", "quadrupole_coupling_size_MHz": 10.9, "highest_NQR_line_MHz": 2.31}, "O1": {"Vzz_1e21_V_per_m2": 3.06, "asymmetry": 0.88, "isotope": "17O", "quadrupole_coupling_size_MHz": 1.89, "highest_NQR_line_MHz": 0.511}, "O2": {"Vzz_1e21_V_per_m2": 2.92, "asymmetry": 0.49, "isotope": "17O", "quadrupole_coupling_size_MHz": 1.81, "highest_NQR_line_MHz": 0.52}, "O3": {"Vzz_1e21_V_per_m2": 2.79, "asymmetry": 0.14, "isotope": "17O", "quadrupole_coupling_size_MHz": 1.73, "highest_NQR_line_MHz": 0.517}}}, "ground_state": {"method": "r²SCAN+U", "program": "dft", "energy_above_hull_meV_per_atom": 6, "magnetic_order": "antiferromagnetic", "kind_of_order_is_decided_in_this_method": false}, "notes_on_the_results": {"notes": ["By Löwdin's projections, Al's p orbital along the axis of Vzz holds 0.45 electrons, and the two across it 0.46 each on average. These counts move charge from anions to cations, so they compare only between sites with like neighbours, and to about 0.03 electron. In our tests an imbalance of under 0.2 electron followed the gradient poorly.", "Where the asymmetry is near 1, Vzz's sign and axis say little.", "The remaining notes are on the crystal's structure and ground state.", "The magnetic order is undecided, since the lowest states are too close to rank with confidence.", "The gap depends on the order: in r²SCAN+U and on the same k-points, another state, with a net moment of 2.0 μB per formula unit, has a gap that is 0.19 eV narrower.", "The electrons with a U may settle in several states, and this is the lowest that a search found in this cell."]}, "run_times": {"this_property": ["r²SCAN+U single point with electric field gradients (40 atoms, 96 k-points, spin-polarised): 70 s on 16 vCPUs (AMD EPYC).", "r²SCAN+U single point (40 atoms, 96 k-points, spin-polarised): 1.8 min on 16 vCPUs (AMD EPYC).", "Together these used 47 vCPU-minutes."]}}